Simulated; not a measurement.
{"formula": "Co3Rh2Ga8", "space_group": "Cmmm", "property": "Bader charges", "method": {"name": "r²SCAN, with Bader's analysis of the density", "program": "our DFT code", "known_error": "In our tests on over 100 crystals, our DFT code's and VASP's mean charges of an element differed by 0.01 e in the median, and by about 0.3 e at most, in perchlorates, where our DFT code's match a calculation with all the electrons."}, "notes": ["Sites are numbered by element in the order of the structure's list, and are given only where an element's atoms differ by 0.05 e or more.", "A Bader charge is not an oxidation state: in a salt it's usually smaller, and in an alloy it also counts how the atoms share the space.", "Our own script averages the atoms' charges, and gives any maximum of the density on a bond between two like atoms of a non-metal or metalloid to those atoms.", "Electrons between the atoms, as in an electride, count as an atom's unless the density has a maximum there.", "The remaining notes are on the crystal's structure and ground state.", "r²SCAN puts the magnetic metals Cr, Fe and Co too low in energy beside many of their compounds, so one that has been made can seem unstable, most of all where that element is among its competing phases."], "values": {"mean_charges_e": {"Co": -0.45, "Rh": -0.92, "Ga": 0.4}, "charges_of_unlike_sites_e": {"Co1": -0.18, "Co2": -0.59}, "mean_basin_volumes_Å3": {"Co": 12.9, "Rh": 19.4, "Ga": 13.9}}, "structure": {"cell": {"a": 8.005, "b": 11.67, "c": 4.033}, "sites": [["Co", "2a", 0, 0, 0], ["Co", "4h", 0.2392, 0, 0.5], ["Rh", "4i", 0, 0.2447, 0], ["Ga", "4j", 0, 0.1244, 0.5], ["Ga", "4j", 0, 0.3869, 0.5], ["Ga", "8p", 0.2366, 0.3832, 0]], "relaxed_in": "r²SCAN", "starting_structure": "a calculated one from the Alexandria database"}, "ground_state": {"method": "r²SCAN", "program": "our DFT code", "energy_above_hull_meV_per_atom": 65, "magnetic_order": "none"}, "run_times": {"this_property": ["Our DFT code, r²SCAN single point with Bader charges (13 atoms, 432 k-points): 1.9 min on 4 vCPUs (Intel Xeon)."]}}